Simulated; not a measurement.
{"formula": "LaHfO2N", "space_group": "I2_12_12_1", "property": "electronic permittivity and Born charges", "method": {"name": "HSE06 perturbation theory, with the ions held, on the structure from r²SCAN", "program": "dft", "known_error": "In our tests of HSE06 on 19 crystals without moments, the electronic permittivity was typically 2% from the measured one, and at worst 35% too low."}, "notes": ["The indices and the reflectance, at normal incidence, hold well below the gap and above the vibrations, and the polarisability is by Clausius and Mossotti's relation. A single permittivity is a mean over directions, and the single index and the reflectance follow from the mean electronic permittivity. The principal indices are listed lowest first, and the birefringence is their spread.", "Tensors have x along a and y in the plane of a and b, and a Born tensor is that of the atom at its site's listed position, with a row for each direction of the field. An element's sites are numbered in the structure's order.", "The structure's stability wasn't tested in HSE06.", "The values leave out spin–orbit coupling.", "The remaining notes are on the crystal's structure and ground state.", "The gap in r²SCAN is typically 20 to 30% too narrow, by our tests."], "structure": {"cell": {"a": 5.856, "b": 5.864, "c": 8.102}, "sites": [["La", "4a", 0.2302, 0, 0.25], ["Hf", "4b", 0.25, 0.5156, 0], ["O", "4a", 0.6464, 0, 0.25], ["O", "4c", 0, 0.25, 0.055], ["N", "4c", 0, 0.25, 0.4389]], "relaxed_in": "r²SCAN", "starting_structure": "a guess, made by putting other elements into another crystal's structure, and relaxing or resizing it with learned potentials"}, "values": {"electronic_permittivity": 5.41, "refractive_index": 2.33, "principal_refractive_indices": [2.267, 2.316, 2.395], "birefringence": 0.128, "reflectance_below_the_gap": 0.159, "electronic_polarisability_Å3_per_formula_unit": 9.89, "electronic_permittivity_tensor": [[5.74, 0, 0], [0, 5.37, 0], [0, 0, 5.14]], "born_charges_e": [{"site": "La", "mean": 4.14, "tensor": [[4.32, 0, 0], [0, 4.09, 0.46], [0, 0.52, 4.0]]}, {"site": "Hf", "mean": 5.41, "tensor": [[5.95, 0, -0.6], [0, 5.2, 0], [-0.44, 0, 5.06]]}, {"site": "O1", "mean": -2.9, "tensor": [[-2.84, 0, 0], [0, -1.95, -0.51], [0, -0.27, -3.92]]}, {"site": "O2", "mean": -2.94, "tensor": [[-2.98, -0.77, 0], [-0.75, -3.57, 0], [0, 0, -2.27]]}, {"site": "N", "mean": -3.7, "tensor": [[-4.46, -1.17, 0], [-0.77, -3.78, 0], [0, 0, -2.87]]}]}, "ground_state": {"method": "r²SCAN", "program": "dft", "energy_above_hull_meV_per_atom": 4, "magnetic_order": "none"}, "run_times": {"this_property": ["HSE06 single point (10 atoms, 16 k-points): 20 s on 16 vCPUs (Intel Xeon).", "HSE06 DFPT permittivity and Born charges with their ground state (10 atoms, 16 k-points, 144-point k-mesh for the field's response in a reduced basis, 256-point k-mesh for the sum of the electric susceptibility, 2×2×2 k-mesh for the exact exchange in that response): 18 min on 32 vCPUs (Intel Xeon).", "Together these used 9.5 vCPU-hours."]}}